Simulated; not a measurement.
{"formula": "TlH2PO3", "space_group": "Pna2_1", "property": "Raman spectrum", "method": {"name": "harmonic modes at Γ, from force constants, Born charges and Raman tensors by perturbation theory in r²SCAN, with Placzek's formula for a powder's areas at 532 nm and 300 K, off resonance", "program": "The DFT code, with our own scripts for the modes, their symmetries and their areas", "known_error": "In our tests on 40 insulators, half of 110 measured Raman lines were met within 1.4%, and nine in ten within 7%; the line of largest area was the one that is measured strongest in 8 of 10 crystals (whose spectra we took from memory), and no efficiency was set against a measured one."}, "notes": ["Strongest means of largest area. Widths aren't calculated, and a narrow line may stand taller.", "Only a few kinds of bond are examined in naming a mode's motion, so it may also stretch others.", "The vibrations are calculated without spin–orbit coupling, which can shift them with such heavy atoms.", "Stability away from Γ wasn't calculated.", "The remaining notes are on the crystal's structure and ground state.", "The gap in r²SCAN is typically 20 to 30% too narrow, by our tests.", "With spin–orbit coupling a gap in r²SCAN is usually too narrow, so it needn't be nearer the real one than the gap without."], "caution": "Some of these results are doubtful; see the notes after them.", "structure": {"cell": {"a": 6.655, "b": 6.842, "c": 8.879}, "sites": [["Tl", "4a", 0.0079, 0.0556, 0], ["H", "4a", 0.0543, 0.3917, 0.3688], ["H", "4a", 0.2186, 0.6969, 0.2185], ["P", "4a", 0.0333, 0.5091, 0.747], ["O", "4a", 0.1334, 0.6535, 0.6438], ["O", "4a", 0.1491, 0.5885, 0.1606], ["O", "4a", 0.1671, 0.3507, 0.8133]], "relaxed_in": "r²SCAN", "starting_structure": "a calculated one from the Materials Cloud three-dimensional crystals database, as copied in the data set Massive Atomic Diversity"}, "values": {"lines_allowed_by_symmetry": 81, "strongest_line_cm-1": 2446, "strongest_line_percent_of_area": 13, "strongest_line_efficiency_1e-9_per_cm_per_sr": 73, "total_efficiency_1e-9_per_cm_per_sr": 550, "lines": [{"frequency_cm-1": 31, "symmetry": "A2", "area_percent_of_strongest": null, "kinetic_energy_and_motion": "Tl 80%"}, {"frequency_cm-1": 34, "symmetry": "A1", "area_percent_of_strongest": null, "kinetic_energy_and_motion": "Tl 97%"}, {"frequency_cm-1": 41, "symmetry": "A2", "area_percent_of_strongest": null, "kinetic_energy_and_motion": "Tl 74%, O 19%"}, {"frequency_cm-1": 43, "symmetry": "B2", "area_percent_of_strongest": null, "kinetic_energy_and_motion": "Tl 99%"}, {"frequency_cm-1": 43, "symmetry": "B1", "area_percent_of_strongest": null, "kinetic_energy_and_motion": "Tl 84%"}, {"frequency_cm-1": 51, "symmetry": "B2", "area_percent_of_strongest": 5, "kinetic_energy_and_motion": "Tl 95%"}, {"frequency_cm-1": 52, "symmetry": "B1", "area_percent_of_strongest": 1, "kinetic_energy_and_motion": "Tl 93%"}, {"frequency_cm-1": 52, "symmetry": "A2", "area_percent_of_strongest": 3, "kinetic_energy_and_motion": "Tl 76%"}, {"frequency_cm-1": 54, "symmetry": "A2", "area_percent_of_strongest": 1, "kinetic_energy_and_motion": "Tl 57%, O 30%"}, {"frequency_cm-1": 56, "symmetry": "A1", "area_percent_of_strongest": 19, "kinetic_energy_and_motion": "Tl 94%"}, {"frequency_cm-1": 67, "symmetry": "B2", "area_percent_of_strongest": 2, "kinetic_energy_and_motion": "O 56%, P 29%; shifts H₂PO₃ groups"}, {"frequency_cm-1": 69, "symmetry": "B1", "area_percent_of_strongest": 5, "kinetic_energy_and_motion": "O 49%, Tl 27%, P 23%; shifts H₂PO₃ groups"}, {"frequency_cm-1": 72, "symmetry": "A1", "area_percent_of_strongest": 16, "kinetic_energy_and_motion": "O 65%, P 21%; shifts H₂PO₃ groups"}, {"frequency_cm-1": 78, "symmetry": "A2", "area_percent_of_strongest": "<1", "kinetic_energy_and_motion": "O 93%; turns H₂PO₃ groups"}, {"frequency_cm-1": 85, "symmetry": "A1", "area_percent_of_strongest": 4, "kinetic_energy_and_motion": "O 52%, P 32%; shifts H₂PO₃ groups"}, {"frequency_cm-1": 90, "symmetry": "B2", "area_percent_of_strongest": 3, "kinetic_energy_and_motion": "O 92%; turns H₂PO₃ groups"}, {"frequency_cm-1": 95, "symmetry": "B1", "area_percent_of_strongest": 9, "kinetic_energy_and_motion": "O 63%, P 30%; shifts H₂PO₃ groups"}, {"frequency_cm-1": 101, "symmetry": "A1", "area_percent_of_strongest": 3, "kinetic_energy_and_motion": "O 72%, P 18%; turns H₂PO₃ groups"}, {"frequency_cm-1": 106, "symmetry": "A2", "area_percent_of_strongest": 21, "kinetic_energy_and_motion": "O 57%, P 34%; shifts H₂PO₃ groups"}, {"frequency_cm-1": 111, "symmetry": "B2", "area_percent_of_strongest": 27, "kinetic_energy_and_motion": "O 58%, P 26%"}, {"frequency_cm-1": 113, "symmetry": "B2", "area_percent_of_strongest": 13, "kinetic_energy_and_motion": "O 59%, P 31%; shifts H₂PO₃ groups"}, {"frequency_cm-1": 116, "symmetry": "B1", "area_percent_of_strongest": 4, "kinetic_energy_and_motion": "O 88%; turns H₂PO₃ groups"}, {"frequency_cm-1": 117, "symmetry": "A2", "area_percent_of_strongest": 2, "kinetic_energy_and_motion": "O 74%, P 21%"}, {"frequency_cm-1": 118, "symmetry": "A1", "area_percent_of_strongest": 1, "kinetic_energy_and_motion": "O 91%; turns H₂PO₃ groups"}, {"frequency_cm-1": 130, "symmetry": "B1", "area_percent_of_strongest": "<1", "kinetic_energy_and_motion": "O 71%, P 18%; turns H₂PO₃ groups"}, {"frequency_cm-1": 130, "symmetry": "A1", "area_percent_of_strongest": 2, "kinetic_energy_and_motion": "O 80%"}, {"frequency_cm-1": 144, "symmetry": "B1", "area_percent_of_strongest": 11, "kinetic_energy_and_motion": "O 76%, P 15%"}, {"frequency_cm-1": 154, "symmetry": "A2", "area_percent_of_strongest": "<1", "kinetic_energy_and_motion": "O 73%, P 20%"}, {"frequency_cm-1": 184, "symmetry": "B2", "area_percent_of_strongest": "<1", "kinetic_energy_and_motion": "O 93%; turns H₂PO₃ groups"}, {"frequency_cm-1": 236, "symmetry": "A1", "area_percent_of_strongest": 10, "kinetic_energy_and_motion": "O 70%, P 22%; turns H₂PO₃ groups"}, {"frequency_cm-1": 245, "symmetry": "B1", "area_percent_of_strongest": "<1", "kinetic_energy_and_motion": "O 72%, P 20%; turns H₂PO₃ groups"}, {"frequency_cm-1": 246, "symmetry": "B2", "area_percent_of_strongest": 1, "kinetic_energy_and_motion": "O 80%, P 17%; turns H₂PO₃ groups"}, {"frequency_cm-1": 258, "symmetry": "A2", "area_percent_of_strongest": "<1", "kinetic_energy_and_motion": "O 83%; turns H₂PO₃ groups"}, {"frequency_cm-1": 421, "symmetry": "A1", "area_percent_of_strongest": 11, "kinetic_energy_and_motion": "O 81%, P 15%; bends H₂PO₃ groups"}, {"frequency_cm-1": 422, "symmetry": "B1", "area_percent_of_strongest": 3, "kinetic_energy_and_motion": "O 81%, P 15%; bends H₂PO₃ groups"}, {"frequency_cm-1": 425, "symmetry": "B2", "area_percent_of_strongest": 1, "kinetic_energy_and_motion": "O 81%; bends H₂PO₃ groups"}, {"frequency_cm-1": 433, "symmetry": "A2", "area_percent_of_strongest": "<1", "kinetic_energy_and_motion": "O 80%; bends H₂PO₃ groups"}, {"frequency_cm-1": 447, "symmetry": "B2", "area_percent_of_strongest": "<1", "kinetic_energy_and_motion": "O 79%; bends H₂PO₃ groups"}, {"frequency_cm-1": 447, "symmetry": "A2", "area_percent_of_strongest": 2, "kinetic_energy_and_motion": "O 80%; bends H₂PO₃ groups"}, {"frequency_cm-1": 448, "symmetry": "B1", "area_percent_of_strongest": "<1", "kinetic_energy_and_motion": "O 84%; bends H₂PO₃ groups"}, {"frequency_cm-1": 449, "symmetry": "A1", "area_percent_of_strongest": 12, "kinetic_energy_and_motion": "O 86%; bends H₂PO₃ groups"}, {"frequency_cm-1": 533, "symmetry": "A1", "area_percent_of_strongest": 3, "kinetic_energy_and_motion": "O 56%, P 42%; bends H₂PO₃ groups"}, {"frequency_cm-1": 534, "symmetry": "A2", "area_percent_of_strongest": 2, "kinetic_energy_and_motion": "O 57%, P 41%; bends H₂PO₃ groups"}, {"frequency_cm-1": 547, "symmetry": "B2", "area_percent_of_strongest": 2, "kinetic_energy_and_motion": "O 58%, P 40%; bends H₂PO₃ groups"}, {"frequency_cm-1": 547, "symmetry": "B1", "area_percent_of_strongest": 2, "kinetic_energy_and_motion": "O 57%, P 40%; bends H₂PO₃ groups"}, {"frequency_cm-1": 892, "symmetry": "A2", "area_percent_of_strongest": "<1", "kinetic_energy_and_motion": "O 75%, P 23%; stretches P–O"}, {"frequency_cm-1": 898, "symmetry": "B2", "area_percent_of_strongest": 2, "kinetic_energy_and_motion": "O 73%, P 23%; stretches P–O"}, {"frequency_cm-1": 903, "symmetry": "A1", "area_percent_of_strongest": 23, "kinetic_energy_and_motion": "O 70%, P 26%; stretches P–O"}, {"frequency_cm-1": 911, "symmetry": "B1", "area_percent_of_strongest": 7, "kinetic_energy_and_motion": "H 48%, O 37%"}, {"frequency_cm-1": 918, "symmetry": "A1", "area_percent_of_strongest": 9, "kinetic_energy_and_motion": "H 94%; bends H₂PO₃ groups"}, {"frequency_cm-1": 924, "symmetry": "B1", "area_percent_of_strongest": 9, "kinetic_energy_and_motion": "H 51%, O 37%"}, {"frequency_cm-1": 934, "symmetry": "B2", "area_percent_of_strongest": 8, "kinetic_energy_and_motion": "H 95%; bends H₂PO₃ groups"}, {"frequency_cm-1": 946, "symmetry": "A2", "area_percent_of_strongest": "<1", "kinetic_energy_and_motion": "H 96%; bends H₂PO₃ groups"}, {"frequency_cm-1": 987, "symmetry": "A1", "area_percent_of_strongest": 46, "kinetic_energy_and_motion": "H 61%, P 20%, O 19%; bends H₂PO₃ groups"}, {"frequency_cm-1": 989, "symmetry": "B1", "area_percent_of_strongest": 8, "kinetic_energy_and_motion": "H 62%, P 21%, O 17%; bends H₂PO₃ groups"}, {"frequency_cm-1": 1005, "symmetry": "B2", "area_percent_of_strongest": 2, "kinetic_energy_and_motion": "H 90%; bends H₂PO₃ groups"}, {"frequency_cm-1": 1006, "symmetry": "A2", "area_percent_of_strongest": "<1", "kinetic_energy_and_motion": "H 89%; bends H₂PO₃ groups"}, {"frequency_cm-1": 1012, "symmetry": "A1", "area_percent_of_strongest": 22, "kinetic_energy_and_motion": "H 80%, O 16%; bends H₂PO₃ groups"}, {"frequency_cm-1": 1012, "symmetry": "B1", "area_percent_of_strongest": 10, "kinetic_energy_and_motion": "H 78%, O 18%; bends H₂PO₃ groups"}, {"frequency_cm-1": 1013, "symmetry": "B2", "area_percent_of_strongest": 11, "kinetic_energy_and_motion": "H 90%; bends H₂PO₃ groups"}, {"frequency_cm-1": 1015, "symmetry": "A2", "area_percent_of_strongest": 4, "kinetic_energy_and_motion": "H 90%; bends H₂PO₃ groups"}, {"frequency_cm-1": 1021, "symmetry": "A1", "area_percent_of_strongest": 94, "kinetic_energy_and_motion": "O 47%, H 43%"}, {"frequency_cm-1": 1022, "symmetry": "B1", "area_percent_of_strongest": 1, "kinetic_energy_and_motion": "O 47%, H 44%"}, {"frequency_cm-1": 1059, "symmetry": "B2", "area_percent_of_strongest": 20, "kinetic_energy_and_motion": "O 64%, P 32%; stretches P–O symmetrically"}, {"frequency_cm-1": 1066, "symmetry": "A2", "area_percent_of_strongest": "<1", "kinetic_energy_and_motion": "O 63%, P 32%; stretches P–O symmetrically"}, {"frequency_cm-1": 1124, "symmetry": "A2", "area_percent_of_strongest": 1, "kinetic_energy_and_motion": "O 57%, P 40%; stretches P–O antisymmetrically"}, {"frequency_cm-1": 1130, "symmetry": "B2", "area_percent_of_strongest": 7, "kinetic_energy_and_motion": "O 57%, P 40%; stretches P–O antisymmetrically"}, {"frequency_cm-1": 1140, "symmetry": "A1", "area_percent_of_strongest": 11, "kinetic_energy_and_motion": "O 56%, P 41%; stretches P–O antisymmetrically"}, {"frequency_cm-1": 1162, "symmetry": "B1", "area_percent_of_strongest": 8, "kinetic_energy_and_motion": "O 53%, P 38%; stretches P–O antisymmetrically"}, {"frequency_cm-1": 1287, "symmetry": "A1", "area_percent_of_strongest": "<1", "kinetic_energy_and_motion": "H 92%; bends H₂PO₃ groups"}, {"frequency_cm-1": 1295, "symmetry": "B2", "area_percent_of_strongest": "<1", "kinetic_energy_and_motion": "H 91%; bends H₂PO₃ groups"}, {"frequency_cm-1": 1298, "symmetry": "A2", "area_percent_of_strongest": "<1", "kinetic_energy_and_motion": "H 91%; bends H₂PO₃ groups"}, {"frequency_cm-1": 1299, "symmetry": "B1", "area_percent_of_strongest": "<1", "kinetic_energy_and_motion": "H 87%; bends H₂PO₃ groups"}, {"frequency_cm-1": 2445, "symmetry": "A2", "area_percent_of_strongest": 1, "kinetic_energy_and_motion": "H 97%; stretches P–H"}, {"frequency_cm-1": 2446, "symmetry": "A1", "area_percent_of_strongest": 100, "kinetic_energy_and_motion": "H 97%; stretches P–H"}, {"frequency_cm-1": 2447, "symmetry": "B2", "area_percent_of_strongest": 48, "kinetic_energy_and_motion": "H 97%; stretches P–H"}, {"frequency_cm-1": 2452, "symmetry": "B1", "area_percent_of_strongest": 20, "kinetic_energy_and_motion": "H 97%; stretches P–H"}, {"frequency_cm-1": 2738, "symmetry": "A1", "area_percent_of_strongest": 31, "kinetic_energy_and_motion": "H 92%; stretches O–H"}, {"frequency_cm-1": 2751, "symmetry": "B1", "area_percent_of_strongest": 9, "kinetic_energy_and_motion": "H 92%; stretches O–H"}, {"frequency_cm-1": 2796, "symmetry": "B2", "area_percent_of_strongest": 8, "kinetic_energy_and_motion": "H 93%; stretches O–H"}, {"frequency_cm-1": 2820, "symmetry": "A2", "area_percent_of_strongest": 23, "kinetic_energy_and_motion": "H 93%; stretches O–H"}], "optical_modes_by_where_symmetry_allows_them": {"Raman": "21A2", "Raman and infrared": "20A1 + 20B1 + 20B2"}, "mean_electronic_permittivity": 3.0}, "ground_state": {"method": "r²SCAN", "program": "dft", "energy_above_hull_meV_per_atom": 9, "magnetic_order": "none"}, "notes_on_the_results": {"notes": ["Its lines under 50 cm⁻¹ aren't counted among the strongest, in the shares or in the efficiencies. They lie close to the laser's own line, and their areas go nearly as the inverse square of an unsure frequency. As calculated, and in percent of the strongest line above 50 cm⁻¹, those areas are under 1 at 31, under 1 at 34, under 1 at 41, 4 at 43 and under 1 at 43 cm⁻¹.", "The line at 1021 cm⁻¹ is 94% as strong as the strongest, so a small error could make them change places.", "A spectrum might not resolve the strongest and the lines at 2445.0 and 2446.9 cm⁻¹. As one line, they would have an efficiency of 109 × 10⁻⁹ per cm and steradian, but only vibrations that symmetry makes equal count as one line here.", "In the vibration at 2446 cm⁻¹, with the largest move of an atom taken as 0.1 Å, the first-order changes of length include +0.10 Å for P–H (1.40 Å long).", "For the three strongest lines above 50 cm⁻¹, the sites with at least 15% of the kinetic energy are: H1 (97%) in the A1 line at 2446 cm⁻¹; H1 (43%) and O3 (40%) in the A1 line at 1021 cm⁻¹; H1 (96%) in the B2 line at 2447 cm⁻¹. An element's sites are numbered in the structure's order.", "Polar modes are given at their transverse frequencies, with only the Raman area that is scattered within about 15 cm⁻¹ of those. Their longitudinal and oblique waves scatter at other frequencies, up to 2852 cm⁻¹, and are left out of the lines, the total and the shares."]}, "run_times": {"this_property": ["r²SCAN DFPT Γ-point phonons, permittivity and Born charges with their ground state (28 atoms, 24 k-points, further k-points of its own for the field's response): 64 s on 16 vCPUs (AMD EPYC).", "r²SCAN DFPT Raman tensors and χ⁽²⁾ with their ground state (28 atoms, 18 k-points, 48-point k-mesh for the density and further k-points of its own for the field's response): 62 s on 16 vCPUs (AMD EPYC).", "Together these used 34 vCPU-minutes."]}}